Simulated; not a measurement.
{"formula": "La4CoPd", "space_group": "C2/c", "property": "orbital make-up of the electronic states", "method": {"name": "r²SCAN, with Löwdin's projections of the states", "program": "our DFT code", "known_error": "In our tests on 61 crystals, our DFT code and VASP agreed within 0.05 eV on a centre and 1 point on a share nine times in ten, but another choice of orbitals often changes a share by 10 to 60% of itself, and typically moves a centre by 0.1 eV, or by 0.3 for an early metal's d and 0.7 for a metal's p."}, "notes": ["Our DFT code projects the states on free atoms' orbitals, made orthogonal by Löwdin's method, and our own script averages over energy, so counts and shares are approximate.", "A shell's centre is the mean energy of the middle 80% of its filled states, over all its element's atoms, and its marks are the means around their 10% and 90% points. Its count includes its share of the bonds, so a formally empty shell has one too.", "Energies are from the Fermi level, and states are counted down to −12 eV, or −17 for La 5d. A shell may have gaps between its marks, so its centre is a mean and needn't be a level. Weight in a distant band can pull a mark far out, and the centre too.", "Densities of states are of both spins, and are converged to about 5%, except beside narrow peaks and in dips. Those at the Fermi level are averaged over about 0.1 eV, so beside a steep edge they take in its tail.", "The rest of the states lies in shells that aren't named, such as most elements' outer s, or in no orbital, as between the atoms. Most metals' empty p shells aren't projected on, so their neighbours' counts and shares take in part of that weight.", "The d shell of La is wide enough to take in part of the neighbours' states, so its weight in the filled states and at the Fermi level can be too high.", "The f shell of La is empty in the free atom, so its count is mixed in from other states, and its weight in the filled states and at the Fermi level depends much on the projection.", "The remaining notes are on the crystal's structure and ground state.", "r²SCAN puts the magnetic metals Cr, Fe and Co too low in energy beside many of their compounds, so one that has been made can seem unstable, most of all where that element is among its competing phases."], "caution": "The crystal's structure or ground state is in some doubt; see the notes after the results.", "structure": {"cell": {"a": 9.131, "b": 14.97, "c": 6.886, "beta": 129.4}, "sites": [["La", "8f", 0.1793, 0.2039, 0.1747], ["La", "8f", 0.2526, 0.4534, 0.2769], ["Co", "4e", 0, 0.0824, 0.25], ["Pd", "4e", 0, 0.611, 0.25]], "relaxed_in": "r²SCAN", "starting_structure": "a calculated one from the Alexandria database"}, "values": {"filled_shells": {"La 5d": {"electrons_per_atom": 2.2, "centre_eV": -1.51, "lower_mark_eV": -3.3, "upper_mark_eV": -0.2}, "La 4f": {"electrons_per_atom": 0.2, "centre_eV": -1.55, "lower_mark_eV": -3.4, "upper_mark_eV": -0.2}, "Co 3d": {"electrons_per_atom": 7.9, "centre_eV": -1.87, "lower_mark_eV": -2.3, "upper_mark_eV": -1.4}, "Pd 4d": {"electrons_per_atom": 9.2, "centre_eV": -3.6, "lower_mark_eV": -3.8, "upper_mark_eV": -3.2}}, "states_at_the_fermi_level_per_eV_per_atom": 1.09, "mean_states_per_eV_per_atom_in_ranges_from_the_fermi_level": {"−1.5 to 0 eV": 0.78, "−0.3 to 0 eV": 0.95, "0 to 0.3 eV": 1.19, "0 to 1.5 eV": 1.4}, "shares_at_the_fermi_level_percent": {"La 5d": 71, "La 4f": 7, "Co 3d": 6, "Pd 4d": 2, "the rest": 15}, "states_at_the_fermi_level_per_eV_per_atom_of_its_element": {"La 5d": 1.15, "La 4f": 0.11, "Co 3d": 0.4, "Pd 4d": 0.12}}, "ground_state": {"method": "r²SCAN", "program": "our DFT code", "energy_above_hull_meV_per_atom": 77, "magnetic_order": "ferromagnetic", "kind_of_order_is_decided_in_this_method": false}, "notes_on_the_results": {"notes": ["Within 1.5 eV of the Fermi level the density of states, per eV and atom and averaged over about 0.1 eV, is highest (1.76) at the upper end of that range. Within 1.5 eV of the Fermi level it is lowest (0.65) at −1.20 eV.", "The remaining notes are on the crystal's structure and ground state.", "DFT often gives a metal weak moments that the real one lacks, so this one's may not be real."]}, "run_times": {"this_property": ["Our DFT code, r²SCAN single point with density of states (12 atoms, 6×6×6 k-mesh, 11×11×11 k-mesh for the density of states, spin-polarised): 13 min on 16 vCPUs (Intel Xeon)."]}}